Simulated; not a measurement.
{"formula": "Bi2(AsO5)(OH)", "space_group": "Cm", "property": "orbital make-up of the electronic states", "method": {"name": "r²SCAN, with Löwdin's projections of the states", "program": "our DFT code", "known_error": "In our tests on 61 crystals, our DFT code and VASP agreed within 0.05 eV on a centre and 1 point on a share nine times in ten, but another choice of orbitals often changes a share by 10 to 60% of itself, and typically moves a centre by 0.1 eV, or by 0.3 for an early metal's d and 0.7 for a metal's p."}, "notes": ["Our DFT code projects the states on free atoms' orbitals, made orthogonal by Löwdin's method, and our own script averages over energy, so counts and shares are approximate.", "A shell's centre is the mean energy of the middle 80% of its filled states, over all its element's atoms, and its marks are the means around their 10% and 90% points. Its count includes its share of the bonds, so a formally empty shell has one too.", "What a shell has below the lowest energy that is counted, as in the 2s bands of N, O and F, is left out, so its count can be short.", "Energies are from the valence-band top, and states are counted down to −12 eV, or −17 for Bi 6s and As 4s. A shell may have gaps between its marks, so its centre is a mean and needn't be a level. Weight in a distant band can pull a mark far out, and the centre too.", "The shares of the highest filled and the lowest empty state are means over any states that are degenerate with them. Those within 0.3 eV can differ, since a flatter band nearby can outweigh that state.", "The rest of the states lies in shells that aren't named, such as most elements' outer s, or in no orbital, as between the atoms.", "These states are calculated without spin–orbit coupling, which would split Bi 6p.", "The remaining notes are on the crystal's structure and ground state.", "With spin–orbit coupling a gap in r²SCAN is usually too narrow, so it needn't be nearer the real one than the gap without."], "values": {"filled_shells": {"Bi 6s": {"electrons_per_atom": 1.8, "centre_eV": -8.29, "lower_mark_eV": -10.2, "upper_mark_eV": -1.2}, "Bi 6p": {"electrons_per_atom": 1.3, "centre_eV": -3.58, "lower_mark_eV": -5.9, "upper_mark_eV": -1.4}, "H 1s": {"electrons_per_atom": 0.3, "centre_eV": -5.2, "lower_mark_eV": -7.1, "upper_mark_eV": -3.2}, "As 4s": {"electrons_per_atom": 0.6, "centre_eV": -9.11, "lower_mark_eV": -10.4, "upper_mark_eV": -7.8}, "As 4p": {"electrons_per_atom": 1.2, "centre_eV": -5.31, "lower_mark_eV": -6.3, "upper_mark_eV": -3.6}, "O 2p": {"electrons_per_atom": 5.0, "centre_eV": -2.74, "lower_mark_eV": -6.5, "upper_mark_eV": -0.8}}, "shares_within_0.3_eV_of_the_valence_band_top_percent": {"O 2p": 78, "Bi 6s": 15, "Bi 6p": 5, "the rest": 1}, "shares_within_0.3_eV_of_the_conduction_band_bottom_percent": {"Bi 6p": 76, "O 2p": 6, "Bi 6s": 2, "the rest": 16}, "shares_of_the_highest_filled_state_percent": {"O 2p": 75, "Bi 6s": 17, "Bi 6p": 7, "the rest": 1}, "shares_of_the_lowest_empty_state_percent": {"Bi 6p": 78, "O 2p": 3, "Bi 6s": 2, "the rest": 17}}, "structure": {"cell": {"a": 7.686, "b": 7.456, "c": 5.688, "beta": 128.76}, "sites": [["Bi", "4b", 0, 0.2432, 0], ["H", "2a", 0.0125, 0, 0.5973], ["As", "2a", 0.4246, 0, 0.4011], ["O", "2a", 0.0944, 0, 0.813], ["O", "2a", 0.1499, 0, 0.3137], ["O", "2a", 0.6066, 0, 0.787], ["O", "2a", 0.5994, 0, 0.2958], ["O", "4b", 0.3675, 0.2335, 0.2944]], "relaxed_in": "r²SCAN", "starting_structure": "a calculated one from the Alexandria database"}, "ground_state": {"method": "r²SCAN", "program": "our DFT code", "energy_above_hull_meV_per_atom": 57, "magnetic_order": "none"}, "notes_on_the_results": {"notes": ["The remaining notes are on the crystal's structure and ground state.", "Without spin–orbit coupling, a wide gap in r²SCAN of an oxide of Bi is typically within about 10% of the measured edge of absorption."]}, "run_times": {"this_property": ["Our DFT code, r²SCAN single point with density of states (10 atoms, 6×6×6 k-mesh, 1,872-point k-mesh for the density of states): 22 s on 16 vCPUs (AMD EPYC)."]}}